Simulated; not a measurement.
{"formula": "HgSe", "space_group": "P3_221", "property": "doping limits", "method": {"name": "r²SCAN+rVV10 supercells of the charged native defects, at one k-point, corrected for their size, and set against HSE06's band edges", "program": "VASP 6.6.1, with our DFT code for the band edges and the permittivity, and pydefect 0.10.1 for the correction", "known_error": "Where two crystals' limits differed by 0.75 eV or more, the one with the lower value had reached the higher measured carrier density in 26 of 26 p-type pairs, mostly against three oxides, and 36 of 47 n-type ones, and in wide gaps the limits can be too hopeful by 0.7 eV or more."}, "notes": ["The limits are from vacancies of Hg and Se; interstitial Hg and Se; the antisites Se on Hg and Hg on Se. Net charges are in brackets, with any spin. With its electrons paired, each is taken at its usual charges, or, if it has none, at growing charges of both signs, up to one that is too great for it, and beyond 4 only as far as its ions' full charges lead. Unpaired electrons are tried where one of those states has a level for them. A listed state needn't be the defect's stable one anywhere in the gap, and at a high charge may include carriers that the host traps beside it. The supercell has 54 atoms, and its images lie 12.3 Å apart. There, at one mean-value k-point, away from Γ, VASP relaxed 28 defect structures with PBEsol, and then, with r²SCAN+rVV10, each defect's best at each charge that it held. A relaxation stops, often at its first step in the second functional, once it is predicted to gain under 4 meV more in the first or 8 meV in the second, and that gain is counted. One that runs out of steps may have up to 50 meV left. The size correction (after Kumagai and Oba) uses a static permittivity of 20 to 29 by axis.", "A limit is the Fermi level at which the first of these native defects costs nothing, and says nothing of whether a dopant dissolves or is shallow.", "The remaining notes are on the crystal's structure and ground state.", "Without spin–orbit coupling, a narrow gap in r²SCAN+rVV10 of a compound of Sb, Te, Hg or Tl can be too wide as well as too narrow."], "values": {"host_band_gap_eV": 1.42, "p_type_limit_above_valence_band_eV": -0.04, "n_type_limit_below_conduction_band_eV": -0.09, "growth_for_these_limits": "the best for each doping"}, "structure": {"cell": {"a": 4.299, "c": 9.793}, "sites": [["Hg", "3a", 0.3041, 0, "2/3"], ["Se", "3b", 0.4857, 0, "1/6"]], "relaxed_in": "r²SCAN+rVV10", "starting_structure": "a calculated one from the Materials Project"}, "ground_state": {"method": "r²SCAN+rVV10", "program": "our DFT code", "energy_above_hull_meV_per_atom": 0, "magnetic_order": "none"}, "notes_on_the_results": {"notes": ["Aligned by the mean electrostatic potential, HSE06's valence-band top lies 0.24 eV below r²SCAN+rVV10's, and its conduction-band bottom 0.16 eV above r²SCAN+rVV10's, whose gap is 1.02 eV with the supercell's settings. These values leave out spin–orbit coupling, which narrows the ground state's gap by 0.02 eV. The chemical potentials are bounded by the crystal's competing phases, calculated in our DFT code with r²SCAN+rVV10 at 0 K. Any lower form of its own formula is ignored.", "p-type limit: −0.04 eV, counted from the valence-band top into the gap, and so inside the band. Only with the Fermi level there would interstitial Hg (2+) cost nothing. By HSE06's edges that is too near the edge to tell whether p-type doping is hindered. This is in the growth that favours p-type doping most, with chemical potentials, counted from the elements at 0 K, of −0.51 eV for Hg and 0.00 eV for Se, in equilibrium with elemental Se.", "In that growth, with the Fermi level at the valence-band top, the formation energies, in the order in which the donors would pin it, are 0.08 eV for interstitial Hg (2+), 0.28 eV for the Se vacancy (2+), 0.31 eV for Se on Hg (2+), 0.35 eV for Hg on Se (2+), 0.66 eV for Se on Hg (+, spin 1/2), 1.25 eV for Hg on Se (+, spin 1/2) and 1.45 eV for the Se vacancy (+, spin 1/2). Interstitial Hg (2+) has 4 Se at 2.61 to 2.81 Å and 3 Hg at 3.06 to 3.18 Å, and one Hg atom has moved 1.1 Å away from it.", "n-type limit: −0.09 eV, counted from the conduction-band bottom into the gap, and so inside the band. Only with the Fermi level there would the Hg vacancy (2−) cost nothing. By HSE06's edges that is too near the edge to tell whether n-type doping is hindered. This is in the growth that favours n-type doping most, with chemical potentials, counted from the elements at 0 K, of 0.00 eV for Hg and −0.51 eV for Se, in equilibrium with elemental Hg.", "In that growth, with the Fermi level at the conduction-band bottom, the formation energies, in the order in which the acceptors would pin it, are 0.19 eV for the Hg vacancy (2−), 1.92 eV for Hg on Se (4−), 1.76 eV for Hg on Se (3−, spin 1/2), 1.22 eV for the Se vacancy (2−), 1.41 eV for Hg on Se (2−), 1.00 eV for the Se vacancy (−, spin 1/2), 1.33 eV for the Hg vacancy (−, spin 1/2) and 1.38 eV for Hg on Se (−, spin 1/2). Where a defect costs more at a greater charge, by these energies it never takes that charge with the Fermi level in the gap. Around the Hg vacancy (2−), its 2 nearest Se (at first 2.52 Å away) move about 0.05 Å inwards.", "Se on Hg (4+), Se on Hg (3+), Hg on Se (4+) and Hg on Se (3+) are left out, since each doesn't hold that charge here, and takes electrons from the valence band or from distant atoms. Interstitial Se (2−) and interstitial Se (−) are left out, since each doesn't hold that charge here, and gives electrons to the conduction band or to distant atoms. Whether a defect holds a charge was tested only in PBEsol or r²SCAN, so a state that is left out might be held with the Fermi level between r²SCAN's band edge and HSE06's. Both limits lie beyond r²SCAN's own band edges, so such a state could pin the Fermi level sooner. A hole or an electron in a wide orbital that is made of a band's own states is taken to move with that band's edge from r²SCAN to HSE06. The formation energies above include that change, which is 0.16 eV for the Se vacancy (+, spin 1/2), 0.24 eV for Se on Hg (+, spin 1/2), 0.32 eV for the Se vacancy (2−), 0.16 eV for the Se vacancy (−, spin 1/2), 0.24 eV for the Hg vacancy (−, spin 1/2), 0.32 eV for Hg on Se (2−), 0.32 eV for Hg on Se (4−), 0.16 eV for Hg on Se (−, spin 1/2) and 0.32 eV for Hg on Se (3−, spin 1/2)."]}, "run_times": {"this_property": ["Our DFT code, r²SCAN single point, 2 runs (6 atoms): 6 s (81 k-points) and 8 s (243 k-points) on 4 vCPUs.", "Our DFT code, r²SCAN single point with band energies, 5 runs (6 atoms): from 3 s (81 k-points, bands at 19 k-points) to 16 s (81 k-points, bands at 69 k-points) on 4 vCPUs, summing to 39 s.", "Our DFT code, HSE06 single point with band energies (6 atoms, 144 k-points, bands at 2 k-points): 47 s on 16 vCPUs (AMD EPYC).", "Our DFT code, r²SCAN DFPT Γ-point phonons, permittivity and Born charges with their ground state (6 atoms, 196 k-points, further k-points of its own for the field's response): 79 s on 4 vCPUs (AMD EPYC 9R45).", "pydefect, finite-size charge corrections, 43 runs: 2 to 3 s each on 4 vCPUs, summing to 88 s.", "Its runs, timed or not, include those on the perfect crystal, and any on an element, but not those behind its hull of competing phases."]}}